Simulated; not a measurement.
{"formula": "Co2Pd", "space_group": "P-3m1", "property": "optical response and colour of a metal", "method": {"name": "r²SCAN", "program": "dft", "known_error": "In our tests on 21 metals, its reflectance near 633 nm missed the measured one by 4 percentage points in the median, but by 19 to 28 in copper, TiN and AuAl₂, and in an earlier test by 38 in VN."}, "notes": ["The spectrum is that of independent particles, without local fields or spin–orbit coupling. The free electrons' damping isn't calculated, but taken as 0.1 eV. The transitions between bands are smeared by 0.1 eV, and their lifetimes, which would smooth peaks and dips, are left out.", "A reflectance is a flat surface's at normal incidence, and the colour is that of its mirror reflection in daylight. They and ε are means over polarisations. The film is free-standing and has that mean ε, and the sunlight is AM1.5G. The sphere is far smaller than the wavelength, and a value for a range is a mean over photon energy.", "These are the figures of the magnetic order that is given, and can change much with that order. The plasma energy and colour can be far off if the moments are false.", "The lowest plasmon is taken as the first energy at which ε₁ rises through zero with an ε₂ under 2, or under 5 if that zero is sharp.", "The remaining notes are on the crystal's structure and ground state.", "r²SCAN puts the magnetic metals Cr, Fe and Co too low in energy beside many of their compounds, so one that has been made can seem unstable, most of all where that element is among its competing phases.", "r²SCAN can give a metal moments that are too large, or that the real one lacks, and can choose the wrong order."], "caution": "The crystal's structure or ground state is in some doubt; see the notes after the results.", "structure": {"cell": {"a": 2.613, "c": 6.252}, "sites": [["Co", "2d", "1/3", "2/3", 0.3495], ["Pd", "1a", 0, 0, 0]], "relaxed_in": "r²SCAN", "starting_structure": "a calculated one from the Materials Project"}, "values": {"unscreened_plasma_energy_of_free_electrons_eV": 6.61, "least_unscreened_plasma_energy_over_polarisations_eV": 5.66, "polarisation_of_plasmon_and_onset": "across c", "lowest_plasmon_eV": null, "interband_onset_eV": null, "reflectance_percent": {"450 nm": 67, "550 nm": 70, "633 nm": 74, "650 nm": 74}, "permittivity_at_633_nm": {"ε1": -18, "ε2": 22}, "interband_ε2": {"0.5 eV": 80, "0.75 eV": 61, "1 eV": 57, "1.25 eV": 47, "1.5 eV": 38, "2 eV": 20, "3 eV": 11, "5 eV": 4.6}, "plasmonic_quality_−ε1/ε2_at_633_nm": 0.84, "colour_CIELAB": {"L*": 87, "a*": 2, "b*": 3, "C*": 3}, "sunlight_absorbed_by_an_opaque_piece_percent": 26, "daylight_through_a_10_nm_film_percent": 20, "width_of_hyperbolic_range_eV": 0.0, "absorption_of_a_small_sphere_in_water_um2_per_um3": {"400 to 700 nm": 13, "700 to 1350 nm": 2.5}, "mean_interband_ε2_from_800_to_2500_nm": 55}, "ground_state": {"method": "r²SCAN", "program": "dft", "energy_above_hull_meV_per_atom": 107, "magnetic_order": "ferromagnetic"}, "notes_on_the_results": {"notes": ["The free electrons' plasma energy is 6.61 eV (7.0 across c and 5.7 along c). The plasmon is given for light polarised across c, where the crystal conducts best. That polarisation's ε₁ first rises through zero at 9.09 eV, but with an ε₂ of 2.3 that is too damped to count as a plasmon. With such a loss a zero counts only if its width is under a fifth of its energy, and this one's width is more than that energy. That polarisation has no plasmon up to 24 eV.", "For light polarised across c, the ε₂ of the transitions between bands is already over 1 at 0.3 eV, the lowest energy that is looked at, so no onset is given.", "The absorption of a small sphere of it in water has no strong, clear peak between 0.5 and 5 eV, but rises to 116 μm² per μm³ by 5 eV. The sphere's plasmon needs ε₁ near −3.5 and a small ε₂.", "The remaining notes are on the crystal's structure and ground state.", "Another structure of this formula, one from Alexandria in space group I4/mmm, lies 42 meV per atom below the crystal."]}, "run_times": {"this_property": ["r²SCAN single point with independent-particle optics (3 atoms, 6,561 k-points, 58 bands, k·p interpolation between the k-points, spin-polarised): 2.8 min on 4 vCPUs (Intel Xeon)."]}}